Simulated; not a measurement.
{"formula": "MnCr2S4", "space_group": "Fd-3m", "property": "sound speeds, the Debye temperature, and rough estimates of the thermal conductivity", "method": {"name": "Christoffel's equation for sound, starting from the crystal as relaxed in vdW-DF3-opt2", "program": "VASP 6.6.1", "run_in": "vdW-DF3-opt2", "by_quantity": ["Debye temperature, longitudinal speed of sound, transverse speed of sound: vdW-DF3-opt2, from the elastic constants"], "in_general": "The elastic constants, from strained cells in the ground state's own method, give the speeds and the Debye temperature. Cahill's model gives the conductivity of a glass, and Slack's formula a rough one for the crystal, with no scattering calculated and the anharmonicity guessed from Poisson's ratio. In our test on 51 measured crystals, with r²SCAN's elastic constants, Slack's was typically off by a factor of 2.6, either way. The ground state's own program gives the stresses. Our own scripts fit the elastic constants to them, and apply the published formulas."}, "structure": {"origin_choice": 2, "cell": {"a": 9.956}, "sites": [["Mn", "8a", 0.125, 0.125, 0.125], ["Cr", "16d", 0.5, 0.5, 0.5], ["S", "32e", 0.2607, 0.2607, 0.2607]], "relaxed_in": "vdW-DF3-opt2", "starting_structure": "a measured one from the Crystallography Open Database"}, "values": {"longitudinal_sound_speed_of_a_polycrystal_in_km/s": 5.77, "shear_sound_speed_of_a_polycrystal_in_km/s": 2.98, "Debye_mean_of_the_sound_speeds_in_km/s": 3.33, "highest_sound_speed_in_any_direction_in_km/s": 5.97, "lowest_sound_speed_in_any_direction_in_km/s": 2.61, "acoustic_impedance_of_a_polycrystal_in_MRayl": 22.3, "Debye_temperature_from_the_elastic_constants_in_K": 381, "least_lattice_thermal_conductivity_at_300_K_by_Cahill's_model_in_W/(m_K)": 0.86, "lattice_thermal_conductivity_at_300_K_by_Slack's_formula_in_W/(m_K)": 2.9}, "notes_on_the_results": {"notes": ["Sound, from the elastic constants by VASP's vdW-DF3-opt2: in a polycrystal 5.77 km/s lengthwise and 2.98 in shear, from a bulk modulus of 82.9 GPa, a shear modulus of 34.4 GPa and a density of 3.87 g/cm³. Its acoustic impedance is 22.3 MRayl.", "The three waves' speeds in km/s are 5.52, 3.26 and 3.26 along a. Over all directions they range from 2.61 to 5.97.", "Debye temperature: 381 K, from a mean speed of 3.33 km/s, which is over the single crystal's directions and weights the slowest waves most.", "Cahill's model gives 0.86 W/(m K) at 300 K for the conductivity that its lattice would have as a glass, which is roughly the least that it could have.", "Slack's formula gives 2.9 W/(m K) at 300 K, for 14 atoms in the primitive cell and a Grüneisen parameter of 1.89, which is only guessed from Poisson's ratio, 0.32. No scattering of phonons was calculated."]}, "run_times": {"this_calculation": ["The learned potential PET-OMat, finite-difference Hessian to precondition DFT's relaxation, 3 runs (14 atoms): 9 to 10 s each on 4 vCPUs (Intel Xeon), summing to 28 s.", "VASP, vdW-DF3-opt2 relaxation in a fixed cell for the elastic constants, 3 runs (14 atoms, 8×8×8 k-mesh, spin-polarised): from 6.6 min (2 steps) to 31 min (5 steps) on 16 vCPUs, summing to 68 min.", "Together these used 18 vCPU-hours."]}}